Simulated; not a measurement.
{"formula": "MnRhTaO6", "space_group": "P4_2nm", "property": "effective masses", "method": {"name": "r²SCAN+U without spin–orbit coupling or phonons, as the bare bands' conductivity masses, averaged over each edge's carriers at 300 K", "program": "The DFT code and BoltzTraP2 26.3.1"}, "notes": ["A carrier's mass is the harmonic mean over directions.", "The distance to the next band is the least at one k-point, among the states within 0.1 eV of the edge.", "The masses are averaged over magnetic domains.", "The moments are held in their order, which a real crystal may have lost at 300 K. Another order, even of nearly the same energy, can halve or double a heavy mass.", "These masses can depend strongly on the U, and with the same U two codes differed by a quarter in one of our tests. Real carriers in such a crystal may hop as small polarons, which are left out.", "The remaining notes are on the crystal's structure and ground state.", "In our tests on oxides, the gap in r²SCAN with a U missed measured ones by 0.5 eV on average, and was about as often too wide as too narrow.", "r²SCAN+U can choose the wrong magnetic order, or give one to a crystal that really has none."], "caution": "Some of these results are doubtful; see the notes after them.", "values": {"electron_mass_mₑ": 1.6, "electron_masses_by_direction_mₑ": {"in the ab plane": 1.3, "along c": 3.9}, "electron_density_of_states_mass_mₑ": 1.6, "effective_density_of_conduction_states_at_300_K_per_cm3": 4.8e+19, "distance_to_the_next_conduction_band_of_its_spin_eV": 0.07, "hole_mass_mₑ": 5.2, "hole_masses_by_direction_mₑ": {"in the ab plane": 3.7, "along c": 30}, "hole_density_of_states_mass_mₑ": 11, "effective_density_of_valence_states_at_300_K_per_cm3": 8.9e+20, "distance_to_the_next_valence_band_of_its_spin_eV": 0.0}, "structure": {"cell": {"a": 4.61, "c": 8.92}, "sites": [["Mn", "2a", 0, 0, 0], ["Rh", "2a", 0, 0, 0.3366], ["Ta", "2a", 0, 0, 0.6613], ["O", "4c", 0.1928, 0.1928, 0.1602], ["O", "4c", 0.1896, 0.1896, 0.8365], ["O", "4c", 0.2099, 0.2099, 0.5064]], "relaxed_in": "r²SCAN+U (U = 1.7 eV on Mn)", "starting_structure": "a calculated one from the Alexandria database"}, "ground_state": {"method": "r²SCAN+U", "program": "dft", "energy_above_hull_meV_per_atom": 22, "magnetic_order": "antiferromagnetic"}, "notes_on_the_results": {"notes": ["The gap of these bands, 0.88 eV, is well under HSE06's, 2.15, but HSE06 can overstate the gaps of such compounds, so either may be the nearer.", "The magnetic cell is twice as large as the crystal's primitive cell. That folds the bands, so the next band can be the same one, brought from another wavevector."], "on_the_method": {"known_error": "We have no test on magnets or on bands as narrow as its holes', whose masses depend strongly on the functional and the U, and whose real carriers often hop as small polarons."}}, "run_times": {"this_property": ["r²SCAN+U single point with band energies, 6 runs (36 atoms, 96 k-points, spin-polarised): from 54 s (bands at 1 k-point) to 9.3 min (bands at 254 k-points) on 16 vCPUs, summing to 29 min.", "BoltzTraP2, band interpolation and Boltzmann transport (36 atoms, 22 bands, 554 irreducible k-points): 12 s on 4 vCPUs (Intel Xeon).", "Together these used 7.7 vCPU-hours."]}}